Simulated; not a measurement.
{"series": "Core levels after a step on hydroxylated hexagonal La₂O₃(0001), with 10.0 OH per nm²: Ta(NMe₂)₅ loses one NMe₂ after another, the first as it arrives from the gas", "what_changes": "the number of ligands already lost", "about": "These values are gathered from the members' own records, and the series may have further members that aren't given here. A pair of members is compared in the methods that have both. The methods disagree on it if two put it in opposite orders, each by more than any stated margin, and it's otherwise too close to tell if one is within that margin. Signs are counted likewise. A percentage is null where the mean size is within the margin. Agreement between methods doesn't show that they're right.", "quantities": [{"quantity": "Ta 4f7/2 binding energy from the clean face's vacuum level, in eV", "methods_and_checks": ["Plane-wave PAW DFT in VASP 6.6.1, as the difference of total energies with and without a core hole, corrected on a surface for the hole's periodic images. Each functional takes the same structure, which r²SCAN+rVV10 in our DFT code relaxed, mostly from a learned potential's proposal. Each element's binding energies are tied to one measured line, so the functionals' agreement on their size shows little, and it's their changes between members that test them. The runs have a frozen core, and on our test molecules r²SCAN's 2p shifts of Al, Si, P and S were on average 6 to 7% larger than all-electron PySCF's, by up to 0.6 eV, and some metals' were off by as large a share or more. A small shift whose initial- and final-state parts nearly cancel can be off by a larger one. A member with unlike atoms of an element gives the sort that its note names. Unless the quantity names an element, that atom can be of another element from one member to the next, as the one that binds comes first. Outside metals each face has its own zero, its vacuum level, so a change of binding energy between faces includes that of their potentials, and spectra wouldn't show it as it stands. Members can differ in their site and coverage, and their own records have the known errors."], "members": [{"member": "0", "note": "4f7/2 of Ta in C8H24N4Ta, bonded to 4 N, and to 2 O of the surface; its own record has a doubt; its sort is unchecked against measurements. Its energy was slow to settle, as La₂O₃'s is without a hole too.", "r²SCAN": 28.38, "HSE06": 28.38, "PBEsol": 27.85}, {"member": "1", "note": "4f7/2 of Ta in C6H18N3Ta, bonded to 3 N, and to 3 O of the surface; its own record has a doubt; its sort is unchecked against measurements. Its energy was slow to settle, as La₂O₃'s is without a hole too.", "r²SCAN": 28.16, "HSE06": 28.13, "PBEsol": 27.65}], "agreement": {"margin": 0.1, "all methods": {"on_each_member's_sign": {"agree": 2, "disagree": 0}, "on_each_pair's_order": {"agree": 1, "disagree": 0}}, "HSE06 against r²SCAN": {"on_each_member's_sign": {"agree": 2, "disagree": 0}, "on_each_pair's_order": {"agree": 1, "disagree": 0}, "mean_difference": -0.015, "mean_absolute_difference_as_percent_of_the_mean_size": 0.1, "mean_absolute_difference_in_changes_between_members_as_percent_of_their_mean_size": 13.6}, "PBEsol against r²SCAN": {"on_each_member's_sign": {"agree": 2, "disagree": 0}, "on_each_pair's_order": {"agree": 1, "disagree": 0}, "mean_difference": -0.52, "mean_absolute_difference_as_percent_of_the_mean_size": 1.8, "mean_absolute_difference_in_changes_between_members_as_percent_of_their_mean_size": 9.1}}}, {"quantity": "N 1s binding energy from the clean face's vacuum level, in eV", "methods_and_checks": ["Plane-wave PAW DFT in VASP 6.6.1, as the difference of total energies with and without a core hole, corrected on a surface for the hole's periodic images. Each functional takes the same structure, which r²SCAN+rVV10 in our DFT code relaxed, mostly from a learned potential's proposal. Each element's binding energies are tied to one measured line, so the functionals' agreement on their size shows little, and it's their changes between members that test them. The runs have a frozen core, and on our test molecules r²SCAN's 2p shifts of Al, Si, P and S were on average 6 to 7% larger than all-electron PySCF's, by up to 0.6 eV, and some metals' were off by as large a share or more. A small shift whose initial- and final-state parts nearly cancel can be off by a larger one. A member with unlike atoms of an element gives the sort that its note names. Unless the quantity names an element, that atom can be of another element from one member to the next, as the one that binds comes first. Outside metals each face has its own zero, its vacuum level, so a change of binding energy between faces includes that of their potentials, and spectra wouldn't show it as it stands. Members can differ in their site and coverage, and their own records have the known errors."], "members": [{"member": "0", "note": "1s of N in C8H24N4Ta, bonded to 2 C and Ta; its own record has a doubt; its sort is unchecked against measurements. Its energy was slow to settle, as La₂O₃'s is without a hole too.", "r²SCAN": 401.25, "HSE06": 401.3, "PBEsol": 401.39}, {"member": "1", "note": "1s of N in C6H18N3Ta, bonded to 2 C and Ta; the mean of 2 at 400.75 and 1 at 401.22 in r²SCAN; its own record has a doubt; its sort is unchecked against measurements. At least one line's energy was slow to settle, as La₂O₃'s is without a hole too.", "r²SCAN": 400.91, "HSE06": 400.95, "PBEsol": 401.08}], "agreement": {"margin": 0.1, "all methods": {"on_each_member's_sign": {"agree": 2, "disagree": 0}, "on_each_pair's_order": {"agree": 1, "disagree": 0}}, "HSE06 against r²SCAN": {"on_each_member's_sign": {"agree": 2, "disagree": 0}, "on_each_pair's_order": {"agree": 1, "disagree": 0}, "mean_difference": 0.045, "mean_absolute_difference_as_percent_of_the_mean_size": 0.0, "mean_absolute_difference_in_changes_between_members_as_percent_of_their_mean_size": 2.9}, "PBEsol against r²SCAN": {"on_each_member's_sign": {"agree": 2, "disagree": 0}, "on_each_pair's_order": {"agree": 1, "disagree": 0}, "mean_difference": 0.155, "mean_absolute_difference_as_percent_of_the_mean_size": 0.0, "mean_absolute_difference_in_changes_between_members_as_percent_of_their_mean_size": 8.8}}}, {"quantity": "C 1s binding energy from the clean face's vacuum level, in eV", "methods_and_checks": ["Plane-wave PAW DFT in VASP 6.6.1, as the difference of total energies with and without a core hole, corrected on a surface for the hole's periodic images. Each functional takes the same structure, which r²SCAN+rVV10 in our DFT code relaxed, mostly from a learned potential's proposal. Each element's binding energies are tied to one measured line, so the functionals' agreement on their size shows little, and it's their changes between members that test them. The runs have a frozen core, and on our test molecules r²SCAN's 2p shifts of Al, Si, P and S were on average 6 to 7% larger than all-electron PySCF's, by up to 0.6 eV, and some metals' were off by as large a share or more. A small shift whose initial- and final-state parts nearly cancel can be off by a larger one. A member with unlike atoms of an element gives the sort that its note names. Unless the quantity names an element, that atom can be of another element from one member to the next, as the one that binds comes first. Outside metals each face has its own zero, its vacuum level, so a change of binding energy between faces includes that of their potentials, and spectra wouldn't show it as it stands. Members can differ in their site and coverage, and their own records have the known errors."], "members": [{"member": "0", "note": "1s of C in C8H24N4Ta, bonded to 3 H and N; its own record has a doubt; its sort is unchecked against measurements. Its energy was slow to settle, as La₂O₃'s is without a hole too.", "r²SCAN": 289.34, "HSE06": 289.36, "PBEsol": 289.29}, {"member": "1", "note": "1s of C in C6H18N3Ta, bonded to 3 H and N; its own record has a doubt; its sort is unchecked against measurements. Its energy was slow to settle, as La₂O₃'s is without a hole too.", "r²SCAN": 289.08, "HSE06": 289.1, "PBEsol": 289.03}], "agreement": {"margin": 0.1, "all methods": {"on_each_member's_sign": {"agree": 2, "disagree": 0}, "on_each_pair's_order": {"agree": 1, "disagree": 0}}, "HSE06 against r²SCAN": {"on_each_member's_sign": {"agree": 2, "disagree": 0}, "on_each_pair's_order": {"agree": 1, "disagree": 0}, "mean_difference": 0.02, "mean_absolute_difference_as_percent_of_the_mean_size": 0.0, "mean_absolute_difference_in_changes_between_members_as_percent_of_their_mean_size": 0.0}, "PBEsol against r²SCAN": {"on_each_member's_sign": {"agree": 2, "disagree": 0}, "on_each_pair's_order": {"agree": 1, "disagree": 0}, "mean_difference": -0.05, "mean_absolute_difference_as_percent_of_the_mean_size": 0.0, "mean_absolute_difference_in_changes_between_members_as_percent_of_their_mean_size": 0.0}}}, {"quantity": "shift from the substrate's own line, of a surface atom that the species has changed, in eV", "methods_and_checks": ["Plane-wave PAW DFT in VASP 6.6.1, as the difference of total energies with and without a core hole, corrected on a surface for the hole's periodic images. Each functional takes the same structure, which r²SCAN+rVV10 in our DFT code relaxed, mostly from a learned potential's proposal. Each element's binding energies are tied to one measured line, so the functionals' agreement on their size shows little, and it's their changes between members that test them. The runs have a frozen core, and on our test molecules r²SCAN's 2p shifts of Al, Si, P and S were on average 6 to 7% larger than all-electron PySCF's, by up to 0.6 eV, and some metals' were off by as large a share or more. A small shift whose initial- and final-state parts nearly cancel can be off by a larger one. A member with unlike atoms of an element gives the sort that its note names. Unless the quantity names an element, that atom can be of another element from one member to the next, as the one that binds comes first. Outside metals each face has its own zero, its vacuum level, so a change of binding energy between faces includes that of their potentials, and spectra wouldn't show it as it stands. Members can differ in their site and coverage, and their own records have the known errors."], "members": [{"member": "0", "note": "1s of surface O bonded to 2 La, and to Ta of the species; its own record has a doubt; its sort is unchecked against measurements. Its energy was slow to settle, as La₂O₃'s is without a hole too.", "r²SCAN": 0.76, "HSE06": 0.8, "PBEsol": 0.65}, {"member": "1", "note": "1s of surface O bonded to 2 La, and to Ta of the species; its own record has a doubt; its sort is unchecked against measurements. Its energy was slow to settle, as La₂O₃'s is without a hole too.", "r²SCAN": 0.62, "HSE06": 0.66, "PBEsol": 0.53}], "agreement": {"margin": 0.1, "all methods": {"on_each_member's_sign": {"agree": 2, "disagree": 0}, "on_each_pair's_order": {"agree": 1, "disagree": 0}}, "HSE06 against r²SCAN": {"on_each_member's_sign": {"agree": 2, "disagree": 0}, "on_each_pair's_order": {"agree": 1, "disagree": 0}, "mean_difference": 0.04, "mean_absolute_difference_as_percent_of_the_mean_size": 5.8, "mean_absolute_difference_in_changes_between_members_as_percent_of_their_mean_size": 0.0}, "PBEsol against r²SCAN": {"on_each_member's_sign": {"agree": 2, "disagree": 0}, "on_each_pair's_order": {"agree": 1, "disagree": 0}, "mean_difference": -0.1, "mean_absolute_difference_as_percent_of_the_mean_size": 14.5, "mean_absolute_difference_in_changes_between_members_as_percent_of_their_mean_size": 14.3}}}]}